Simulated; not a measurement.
{"formula": "La2Mg6Ag3", "space_group": "P-62m", "property": "relaxed structure and formation energy", "method": {"name": "r²SCAN", "program": "dft", "known_error": "On alloys and other crystals with few anions or none in our tests, it missed measured formation enthalpies by 0.05 eV per atom and volumes by 1.5% on average. Its competing phases and elements may have used any of our builds. Put on one zero, their energies agreed within 0.13 meV per atom in nine of ten, but about one magnetic run in fifty ended in another state."}, "notes": ["The hull is built from a list of measured and predicted phases of these elements, in the same method. Most of those were relaxed by a learned potential and then loosely by DFT, which in a few left the potential's cell as it was.", "In our tests the cohesive energies of 22 transition metals missed by 0.4 eV per atom on average, and a compound carries its elements' errors in proportion.", "The states at the Fermi level are averaged over about 0.1 eV.", "A label such as Mg1 counts that element's sites, in the structure's order.", "The formation energy is relative to double hcp La, hcp Mg and fcc Ag.", "Our list of phases has no other structure of this formula, so none was compared."], "caution": "Some of these results are doubtful; see the notes after them.", "values": {"formation_energy_eV_per_atom": -0.122, "energy_above_hull_meV_per_atom": 100, "cohesive_energy_eV_per_atom": 2.55, "band_gap_eV": 0.0, "states_at_fermi_level_per_eV_per_atom": 0.84, "unenhanced_sommerfeld_coefficient_mJ_per_K2_per_mol_of_atoms": 1.98, "density_g_per_cm3": 4.51, "volume_Å3_per_atom": 25.0, "magnetic_order": "ferromagnetic", "kind_of_order_is_decided_in_this_method": false, "net_moment_μB_per_formula_unit": 0.46, "dimensions_of_bonding": 3, "is_polar": false, "nearest_neighbours_Å": {"Mg–Ag": 2.69, "La–Ag": 3.42}, "neighbours": {"La": "6 Ag at 3.42 Å and 9 Mg (3 at 3.56 and 6 at 3.74 Å)", "Mg1": "2 Ag at 2.69 Å (106° apart), 6 Mg (2 at 3.01 and 4 at 3.10 Å) and 2 La at 3.56 Å", "Mg2": "3 Ag (1 at 2.73 and 2 at 3.02 Å), 4 Mg at 3.10 Å and 4 La at 3.74 Å", "Ag": "5 Mg (2 at 2.69, 1 at 2.73 and 2 at 3.02 Å) and 4 La at 3.42 Å"}, "lowest_mixture_of_other_formulas": [{"formula": "LaMg4Ag2", "space_group": "P4_2/mnm", "share_of_atoms": 0.636, "formation_energy_eV_per_atom": -0.213, "structure_is_from": "Alexandria"}, {"formula": "LaMg2Ag", "space_group": "Cmcm", "share_of_atoms": 0.364, "formation_energy_eV_per_atom": -0.238, "structure_is_from": "OQMD"}], "energy_above_that_mixture_meV_per_atom": 100}, "structure": {"cell": {"a": 8.589, "c": 4.305}, "sites": [["La", "2c", "1/3", "2/3", 0], ["Mg", "3f", 0.2023, 0, 0], ["Mg", "3g", 0.7074, 0, 0.5], ["Ag", "3g", 0.39, 0, 0.5]], "relaxed_in": "r²SCAN", "before_relaxation": {"source": "a calculated one from the Alexandria database", "space_group": "P-62m", "cell": {"a": 8.879, "c": 4.049}, "sites": [["La", "2c", "1/3", "2/3", 0], ["Mg", "3f", 0.1953, 0, 0], ["Mg", "3g", 0.6998, 0, 0.5], ["Ag", "3g", 0.3938, 0, 0.5]]}}, "notes_on_the_results": {"notes": ["DFT reaches this structure both by itself and after a learned potential has taken the relaxation's first steps. No distortion of lower symmetry was looked for, except any that an order of spins or orbitals brings, so the crystal may be unstable against one.", "The magnetic order is undecided, since the lowest states are too close to rank with confidence. DFT often gives a metal weak moments that the real one lacks, so this one's may not be real."]}, "run_times": {"relaxation_and_ground_state": ["The learned potential PET-MAD, first guess at the structure, which DFT may not use (11 atoms): 12 s on 4 vCPUs (AMD EPYC).", "r²SCAN single point, 7 runs (11 atoms): from 7 s (128 k-points, light settings) to 30 s (128 k-points, spin-polarised, light settings) on 4 vCPUs (AMD EPYC), summing to 2.4 min.", "r²SCAN single point, 4 runs (spin-polarised): from 24 s (11 atoms, 432 k-points) to 1.8 min (22 atoms, 64 k-points, light settings) on 16 vCPUs (AMD EPYC), summing to 3.5 min.", "r²SCAN relaxation, 2 runs (11 atoms, 225 k-points): 14 s (6 steps) and 31 s (spin-polarised, 4 steps) on 16 vCPUs (AMD EPYC).", "r²SCAN relaxation (11 atoms, 63 k-points, 4 steps): 14 s on 4 vCPUs (AMD EPYC).", "r²SCAN single point with band energies (11 atoms, 432 k-points, bands at 98 k-points, spin-polarised): 88 s on 16 vCPUs (Intel Xeon).", "Together these used 1.7 vCPU-hours."]}}